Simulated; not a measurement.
{"formula": "Pt5ZnAs", "space_group": "P4/mmm", "property": "electron–phonon coupling and superconductivity", "method": {"name": "Harmonic phonons and their coupling to the electrons by linear response in r²SCAN, without spin–orbit coupling, and then the isotropic Eliashberg equations, with an assumed μ* of 0.13, the conventional value (arXiv:cond-mat/9604124), which we take at the phonons' root mean square energy", "program": "dft", "known_error": "In our tests on 39 superconductors it gave 0.3 to 5.5 times the measured transition temperature, and typically 1.3 times, on 20 its λ was typically 1.5 times the value inferred from experiment, and a few metals that hardly superconduct, or don't, got transitions of up to 12 K."}, "notes": ["The mesh of phonons stands for a supercell 14 Å wide. The electrons' smearing of 0.4 eV, with which the phonons were calculated, can hide a weak charge-density wave. For the sums over the Fermi surface, the phonons and their coupling were interpolated onto a much denser mesh.", "Spin–orbit coupling is left out, which may matter with Pt.", "A transition temperature of zero means that none was found down to 0.1 K.", "Our own script gets the gap at 0 K, which is Δ and not 2Δ, from the isotropic transition by Mitrović's fit, the coherence length from that gap, and the penetration depth from λ and the plasma energy, as means over directions for a crystal without defects."], "caution": "Some of these results are doubtful; see the notes after them.", "structure": {"cell": {"a": 3.922, "c": 7.13}, "sites": [["Pt", "1a", 0, 0, 0], ["Pt", "4i", 0, 0.5, 0.2761], ["Zn", "1c", 0.5, 0.5, 0], ["As", "1b", 0, 0, 0.5]], "relaxed_in": "r²SCAN", "starting_structure": "a calculated one from the Materials Project"}, "values": {"electron_phonon_coupling_lambda": 0.39, "lambda_by_the_element_that_moves": {"Pt": 0.34, "Zn": 0.03, "As": 0.03}, "three_lowest_branches_share_of_lambda_percent": 41, "most_strongly_coupled_share_of_the_zone_that_gives_half_of_lambda_percent": 38, "superconducting_temperature_K": 0.13, "superconducting_temperature_at_other_mu_star_K": {"0.10": 0.32, "0.16": 0}, "superconducting_temperature_anisotropic_K": 0.17, "superconducting_temperature_by_mcmillans_formula_K": 0.16, "superconducting_temperature_by_allen_and_dynes_formula_K": 0.16, "superconducting_gap_meV": 0.02, "london_penetration_depth_nm": 53, "coherence_length_nm": 3800, "sommerfeld_coefficient_with_phonon_enhancement_mJ_per_K2_per_mol_of_formula_units": 10, "states_of_both_spins_at_fermi_level_per_eV_per_atom": 0.45, "plasma_energy_eV": 4.4, "root_mean_square_fermi_speed_1e6_m_per_s": 0.5, "coupling_weighted_logarithmic_mean_phonon_energy_meV": 8.5, "coupling_weighted_root_mean_square_phonon_energy_meV": 12, "lambda_times_mean_square_phonon_energy_meV2": 55, "phonon_energy_below_which_half_of_lambda_lies_meV": 9.4, "highest_phonon_energy_meV": 31}, "ground_state": {"method": "r²SCAN", "program": "dft", "energy_above_hull_meV_per_atom": 0, "magnetic_order": "none"}, "notes_on_the_results": {"notes": ["A separate calculation in PBEsol, with spin–orbit coupling, found an imaginary harmonic phonon, of 1.8i meV. That instability is slight enough to be an error of the meshes or the functional, but it makes these values less sure.", "The anisotropic transition temperature is from equations that let the gap vary over the Fermi surface, and follow the density of states away from the Fermi level. At a quarter of that temperature, the middle 90% of the states at the Fermi level have gaps of 0.017 to 0.033 meV, a spread of 69% of their mean. With a transition under 1 K, that spread is unsure, and isn't among the values.", "With an eighth of the points on the mesh for the Fermi surface, λ comes out within 1%, and the transition within 0.1 K. The full mesh's density of states is within 3% of the converged one. There were 2 runs, in which the phonons' mesh, the k-points and the Fermi surface's mesh stood for supercells of the following widths. At 12, 35 and 94 Å, some phonons came out imaginary between the calculated wavevectors. The run at 14, 28 and 110 Å gave this result. Since another run had very soft or imaginary phonons, the crystal may be nearly unstable, and the result is rougher than usual. At q = (0.5, 0, 0), q = (0.5, 0, 0.5) and q = (0.5, 0.5, 0) in the reciprocal axes of the cell that is given, where a distortion would double the primitive cell, the phonons are merely interpolated, so an instability there could be missed."]}, "run_times": {"this_property": ["r²SCAN single point, 2 runs (7 atoms): 7 s (96 k-points) and 16 s (810 k-points) on 4 vCPUs (AMD EPYC).", "r²SCAN relaxation (7 atoms, 384 k-points, 4 steps): 14 s on 4 vCPUs (AMD EPYC).", "r²SCAN DFPT electron–phonon coupling with its ground state, Boltzmann resistivity and Eliashberg equations, completed despite an imaginary phonon (7 atoms, 486 k-points, 18-point q-mesh, 9,216-point fine k- and q-mesh): 6.1 min on 60 vCPUs (Intel Xeon).", "r²SCAN DFPT electron–phonon coupling with its ground state, Boltzmann resistivity and Eliashberg equations (7 atoms, 144 k-points, 18-point q-mesh, 9,216-point fine k- and q-mesh): 10 min on 60 vCPUs (Intel Xeon).", "Together these used 16 vCPU-hours."]}}